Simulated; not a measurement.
{"formula": "Pd2Pt3B2", "space_group": "C2/m", "property": "electric field gradients and quadrupole couplings", "method": {"name": "r²SCAN", "program": "our DFT code", "known_error": "These runs use's own PAW data, which differ from the ground state's."}, "notes": ["The gradients are for atoms at rest. Vzz is the tensor's principal value of largest size. A coupling is the size of eQVzz/h, for the isotope's tabulated quadrupole moment Q (Stone, IAEA, INDC(NDS)-0833, 2021). A site's number counts its element's sites in the structure's order.", "Spin–orbit coupling is left out, which can move the gradients at and beside Pt. In our tests it moved some heavy elements' by next to nothing, and Bi's in Bi₂Se₃ by over half."], "caution": "Some of these results are doubtful; see the notes after them.", "structure": {"cell": {"a": 9.311, "b": 2.845, "c": 7.326, "beta": 110.24}, "sites": [["Pd", "4i", 0.3187, 0, 0.2075], ["Pt", "2a", 0, 0, 0], ["Pt", "4i", 0.1059, 0, 0.4102], ["B", "4i", 0.3486, 0, 0.7765]], "relaxed_in": "r²SCAN", "starting_structure": "a calculated one from the Alexandria database"}, "values": {"sites": {"Pd": {"Vzz_1e21_V_per_m2": -2.89, "asymmetry": 0.45, "isotope": "105Pd", "quadrupole_coupling_size_MHz": 46.1, "highest_NQR_line_MHz": 13.3}, "Pt1": {"Vzz_1e21_V_per_m2": -3.63, "asymmetry": 0.88, "Vzz_axis": "at 39° to its shortest bond (to B)"}, "Pt2": {"Vzz_1e21_V_per_m2": -4.64, "asymmetry": 0.43, "Vzz_axis": "along a"}, "B": {"Vzz_1e21_V_per_m2": 0.53, "asymmetry": 0.25, "isotope": "11B", "quadrupole_coupling_size_MHz": 0.522, "highest_NQR_line_MHz": 0.264}}}, "ground_state": {"method": "r²SCAN", "program": "our DFT code", "energy_above_hull_meV_per_atom": 63, "magnetic_order": "none"}, "notes_on_the_results": {"notes": ["By Löwdin's projections in our DFT code, Pt1's d orbitals hold 8.87 electrons, and dxy + dx²−y² − (dxz + dyz)/2 − dz² is +0.17, with z along the axis of Vzz; Pt2's d orbitals hold 8.91 electrons, and dxy + dx²−y² − (dxz + dyz)/2 − dz² is −0.10, with z along the axis of Vzz. These counts move charge from anions to cations, so they compare only between sites with like neighbours, and to about 0.03 electron. A positive imbalance makes Vzz more positive, but uneven p orbitals, which aren't counted, often outweigh it.", "The gradient at Pd, Pt1 and Pt2 is what is left of large parts that cancel. In our repeats of gradients over 0.3 × 10²¹ V/m² that passed our other checks, our DFT code's and VASP's sizes differed by over a quarter at 3 of 36 sites of Pd.", "At Pd and B, a coarser mesh of k-points may change the gradient by up to a quarter, or by 0.04 × 10²¹ V/m² where it is small.", "We haven't compared a gradient at Pt1 and Pt2 with measurement, so the known error doesn't cover it.", "Where the asymmetry is near 1, Vzz's sign and axis say little."]}, "run_times": {"this_property": ["Our DFT code, r²SCAN single point with electric field gradients (7 atoms, 4,500 k-points): 53 s on 16 vCPUs (Intel Xeon).", "Our DFT code, r²SCAN single point with electric field gradients on a coarser k-mesh as a check (7 atoms, 2,304 k-points): 56 s on 4 vCPUs (Intel Xeon).", "Our DFT code, r²SCAN single point (7 atoms, 972 k-points): 50 s on 4 vCPUs (Intel Xeon).", "Together these used 21 vCPU-minutes."]}}